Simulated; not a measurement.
{"formula": "ZnF2", "space_group": "P4_2/mnm", "property": "the optical frequencies, with the atoms that move in each", "method": {"name": "lattice dynamics at Γ, starting from the crystal as relaxed in revPBE+D3", "program": "our DFT code", "run_in": "revPBE+D3", "as_run": ["Our DFT code calculated the vibrations at Γ by perturbation theory in revPBE+D3, for the relaxed crystal."], "in_general": "The harmonic frequencies at the zone centre of the primitive cell are calculated in the ground state's own method and magnetic order, for a metal or an insulator. They leave out the longitudinal shift, anharmonicity and the rest of the zone, so they can't show that a crystal is stable. Against 15 or more crystals' measurements, r²SCAN's and HSE06's highest frequency was typically 2 or 3% off, more if soft. Our DFT code gives the force constants, or VASP the forces on displaced atoms, from which our own scripts take them. The scripts impose the crystal's symmetry and the acoustic sum rule, and find the modes."}, "notes": ["Our DFT code calculated the vibrations at Γ by perturbation theory in revPBE+D3, for the relaxed crystal."], "structure": {"cell": {"a": 4.779, "c": 3.191}, "sites": [["Zn", "2a", 0, 0, 0], ["F", "4f", 0.3035, 0.3035, 0]], "relaxed_in": "revPBE+D3", "starting_structure": "a measured one from the Crystallography Open Database"}, "values": {"lowest_optical_vibration_at_Γ_in_cm⁻¹": 52, "highest_vibration_at_Γ_without_the_longitudinal_shift_in_cm⁻¹": 492}, "notes_on_the_results": {"notes": ["Optical vibrations at Γ in cm⁻¹, each with the element that has the largest share of its kinetic energy: 52 (100% F), 113 (85% Zn), 156 (×2, 73% F), 227 (×2, 100% F), 234 (×2, 99% Zn), 242 (100% F), 271 (63% F), 317 (100% F), 337 (85% F), 359 (×2, 89% F), 492 (100% F). In a polar crystal these are the transverse frequencies.", "Each element's frequency in cm⁻¹, if one of its atoms moved in every primitive cell, all in step, with the other atoms held, as a root mean square over sites and directions: Zn 184 and F 277. That leaves out the forces between an atom and its own copies, the nearest 3.2 Å away, so an atom that moved alone could be far faster. The root mean square of all the frequencies at Γ, with the three acoustic ones as zero, is 250 cm⁻¹."]}, "run_times": {"this_calculation": ["Our DFT code, revPBE+D3 DFPT Γ-point phonons with their ground state (6 atoms, 175 k-points): 9 s on 4 vCPUs (AMD EPYC)."]}}